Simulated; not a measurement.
{"formula": "C10H18N2O7", "space_group": "Pc", "property": "spin–orbit splittings at the band edges", "method": {"name": "r²SCAN with spin–orbit coupling", "program": "dft", "known_error": "In our tests on 11 semiconductors with no atom heavier than tellurium, r²SCAN's split-off energies were typically 5% under the measured ones (in Carrier and Wei, arXiv:cond-mat/0403409), while its gaps are usually too narrow, and its spin splittings have had only one test against measurement (Sakano et al., arXiv:1205.3005)."}, "notes": ["The bands, and so the gap, were made self-consistent with spin–orbit coupling, with no atom moved.", "Coordinates of k are in the reciprocal axes of the conventional cell.", "The remaining notes are on the crystal's structure and ground state.", "The gap in r²SCAN+rVV10 is typically 20 to 30% too narrow, by our tests."], "structure": {"cell": {"a": 7.043, "b": 8.059, "c": 10.266, "beta": 105.71}, "sites": [["C", "2a", 0, 0.0201, 0], ["C", "2a", 0.0964, 0.1317, 0.9198], ["C", "2a", 0.2493, 0.4444, 0.1336], ["C", "2a", 0.2821, 0.3743, 0.2753], ["C", "2a", 0.4901, 0.0973, 0.7612], ["C", "2a", 0.516, 0.2171, 0.4533], ["C", "2a", 0.6304, 0.4606, 0.3422], ["C", "2a", 0.6625, 0.1207, 0.8877], ["C", "2a", 0.7229, 0.152, 0.509], ["C", "2a", 0.7851, 0.4278, 0.2666], ["H", "2a", 0.0358, 0.2576, 0.91], ["H", "2a", 0.0817, 0.0963, 0.5235], ["H", "2a", 0.1575, 0.1217, 0.748], ["H", "2a", 0.1841, 0.268, 0.2721], ["H", "2a", 0.252, 0.1407, 0.9763], ["H", "2a", 0.2522, 0.4659, 0.3457], ["H", "2a", 0.4065, 0.1181, 0.4301], ["H", "2a", 0.4816, 0.2972, 0.5295], ["H", "2a", 0.5169, 0.2351, 0.2554], ["H", "2a", 0.5453, 0.4292, 0.8023], ["H", "2a", 0.6121, 0.1566, 0.9754], ["H", "2a", 0.7008, 0.4813, 0.4495], ["H", "2a", 0.7321, 0.0913, 0.6051], ["H", "2a", 0.7519, 0.2214, 0.8648], ["H", "2a", 0.7993, 0.0892, 0.3356], ["H", "2a", 0.8312, 0.2516, 0.5279], ["H", "2a", 0.9914, 0.0786, 0.0939], ["H", "2a", 0.9904, 0.4761, 0.6514], ["O", "2a", 0.0713, 0.0588, 0.7908], ["O", "2a", 0.0776, 0.4871, 0.5817], ["O", "2a", 0.3748, 0.4311, 0.0723], ["O", "2a", 0.3717, 0.2167, 0.7345], ["O", "2a", 0.4829, 0.0324, 0.1924], ["O", "2a", 0.8283, 0.2822, 0.2457], ["O", "2a", 0.8592, 0.4421, 0.7308], ["N", "2a", 0.4903, 0.3178, 0.3271], ["N", "2a", 0.7927, 0.0273, 0.4235]], "relaxed_in": "r²SCAN+rVV10", "starting_structure": "a measured one from the Crystallography Open Database"}, "values": {"r²SCAN_gap_without_the_coupling_eV": 5.33, "r²SCAN_gap_with_the_coupling_eV": 5.33, "valence_top_at": "near k = (0.25, 0.5, −0.5)", "conduction_bottom_at": "zone-boundary point k = (0.5, 0, 0)", "valence_spin_splitting_meV": 1, "conduction_spin_splitting_meV": 0, "conduction_spin_splitting_coefficient_α_eV_Å": "under 0.05"}, "ground_state": {"method": "r²SCAN+rVV10", "program": "dft", "energy_above_hull_meV_per_atom": 168, "magnetic_order": "none"}, "notes_on_the_results": {"notes": ["Without the coupling, neither edge is a threefold level that lies clear of the other bands, so no split-off energy is given.", "Spins at the valence edge: the band's two branches lie within 1 meV of each other. The edge is a valley away from the k-points at which time reversal makes them meet, so it has no linear coefficient.", "Spins at the conduction edge: the band's two branches lie within 1 meV of each other. Near the zone-boundary point k = (0.5, 0, 0) they have no splitting that is linear in k, or one with a coefficient under 0.05 eV Å."]}, "run_times": {"this_property": ["r²SCAN single point, 2 runs (74 atoms): 25 s (24 k-points) and 32 s (72 k-points) on 16 vCPUs (AMD EPYC).", "r²SCAN single point with band energies, 2 runs (74 atoms, 24 k-points): 39 s (bands at 45 k-points) and 49 s (bands at 70 k-points) on 16 vCPUs (AMD EPYC).", "r²SCAN+SOC single point with band energies (74 atoms, 24 k-points, with a search for the band edges over many further k-points): 3.2 min on 16 vCPUs (AMD EPYC).", "Together these used 90 vCPU-minutes."]}}